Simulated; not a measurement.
{"formula": "Ca2Cu3Ga4Al", "space_group": "P-4m2", "property": "optical response and colour of a metal", "method": {"name": "r²SCAN", "program": "dft", "known_error": "In our tests on 21 metals, its reflectance near 633 nm missed the measured one by 4 percentage points in the median, but by 19 to 28 in copper, TiN and AuAl₂, and in an earlier test by 38 in VN."}, "notes": ["The spectrum is that of independent particles, without local fields or spin–orbit coupling. The free electrons' damping isn't calculated, but taken as 0.1 eV. The transitions between bands are smeared by 0.1 eV, and their lifetimes, which would smooth peaks and dips, are left out.", "A reflectance is a flat surface's at normal incidence, and the colour is that of its mirror reflection in daylight. They and ε are means over polarisations. The film is free-standing and has that mean ε, and the sunlight is AM1.5G. The sphere is far smaller than the wavelength, and a value for a range is a mean over photon energy. The dip is the lowest clear local minimum from 390 to 750 nm, and its place is only rough.", "r²SCAN puts the filled d bands of Cu too high, so any transitions from them begin too low, in a true metal by some tenths of an eV.", "The lowest plasmon is taken as the first energy at which ε₁ rises through zero with an ε₂ under 2, or under 5 if that zero is sharp. The strongest peak of energy loss can lie far higher. Over 8 eV ε₁ often grazes zero, so the plasmon can be many eV wide, and another zero could have counted. Its energy hasn't been tested against measurement."], "values": {"unscreened_plasma_energy_of_free_electrons_eV": 6.02, "least_unscreened_plasma_energy_over_polarisations_eV": 5.13, "polarisation_of_plasmon_and_onset": "across c", "lowest_plasmon_eV": 13.43, "interband_onset_eV": null, "reflectance_percent": {"450 nm": 47, "550 nm": 63, "633 nm": 61, "650 nm": 63}, "permittivity_at_633_nm": {"ε1": -7.3, "ε2": 14}, "dip_in_reflectance": {"wavelength_nm": 410, "reflectance_percent": 43}, "interband_ε2": {"0.5 eV": 82, "0.75 eV": 45, "1 eV": 24, "1.25 eV": 16, "1.5 eV": 16, "2 eV": 13, "3 eV": 8.9, "5 eV": 5.8}, "plasmonic_quality_−ε1/ε2_at_633_nm": 0.54, "colour_CIELAB": {"L*": 83, "a*": -6, "b*": 13, "C*": 14}, "sunlight_absorbed_by_an_opaque_piece_percent": 31, "daylight_through_a_10_nm_film_percent": 31, "width_of_hyperbolic_range_eV": 0.0, "absorption_of_a_small_sphere_in_water_um2_per_um3": {"400 to 700 nm": 24, "700 to 1350 nm": 4.7}, "mean_interband_ε2_from_800_to_2500_nm": 33}, "structure": {"cell": {"a": 4.105, "c": 10.58}, "sites": [["Ca", "2g", 0, 0.5, 0.2553], ["Cu", "1a", 0, 0, 0], ["Cu", "2g", 0, 0.5, 0.6298], ["Ga", "1c", 0.5, 0.5, 0.5], ["Ga", "1d", 0, 0, 0.5], ["Ga", "2g", 0, 0.5, 0.8577], ["Al", "1b", 0.5, 0.5, 0]], "relaxed_in": "r²SCAN", "starting_structure": "a calculated one from the Alexandria database"}, "ground_state": {"method": "r²SCAN", "program": "dft", "energy_above_hull_meV_per_atom": 62, "magnetic_order": "none"}, "notes_on_the_results": {"notes": ["The free electrons' plasma energy is 6.02 eV (6.4 across c and 5.1 along c). The plasmon is given for light polarised across c, where the crystal conducts best. With the transitions between bands, the lowest plasmon lies at 13.43 eV, where that polarisation's ε₁ rises through zero and ε₂, with the free electrons' part, is 0.40.", "Up to 8 eV, the mean ε₂ of the transitions between bands has a local peak of 11 at 3.6 eV. For light polarised across c, the ε₂ of the transitions between bands is already over 1 at 0.3 eV, the lowest energy that is looked at, so no onset is given. A clear window, in which it stays under 1 just above the plasmon, is looked for only where the plasmon lies under 5 eV.", "At 633 nm, by axis, ε is −5.6 + 15i across c and −11 + 11i along c. Depending on the polarisation, it reflects 58% across c and 68% along c, a contrast of 11 points by the unrounded values.", "The absorption of a small sphere of it in water has no strong, clear peak between 0.5 and 5 eV, but rises to 91 μm² per μm³ by 5 eV. The sphere's plasmon needs ε₁ near −3.5 and a small ε₂.", "From 2.69 eV to 3.26 eV, ε₁ is negative for one polarisation and positive for another, and that is the widest of several such stretches. But to count as hyperbolic it has to be larger in size than ε₂ in both, and no such range is 0.05 eV wide. Within that stretch it comes nearest at 2.92 eV, where ε is −2.9 + 8.7i across c and 1.3 + 8.9i along c."]}, "run_times": {"this_property": ["r²SCAN single point with independent-particle optics (10 atoms, 324 k-points, 162-point k-mesh for the optics, 132 bands, k·p interpolation between the k-points): 99 s on 4 vCPUs (AMD EPYC)."]}}